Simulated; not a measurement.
{"formula": "TlMg(SO4)2", "space_group": "R-3", "property": "Bader charges", "method": {"name": "r²SCAN, with Bader's analysis of the density", "program": "our DFT code", "known_error": "In our tests on over 100 crystals, our DFT code's and VASP's mean charges of an element differed by 0.01 e in the median, and by about 0.3 e at most, in perchlorates, where our DFT code's match a calculation with all the electrons."}, "notes": ["Sites are numbered by element in the order of the structure's list, and are given only where an element's atoms differ by 0.05 e or more.", "A Bader charge is not an oxidation state: in a salt it's usually smaller, and in an alloy it also counts how the atoms share the space.", "Our own script averages the atoms' charges, and gives any maximum of the density on a bond between two like atoms of a non-metal or metalloid to those atoms.", "The values leave out spin–orbit coupling.", "The remaining notes are on the crystal's structure and ground state.", "r²SCAN can choose the wrong magnetic order, or give one to a crystal that really has none."], "caution": "The crystal's structure or ground state is in some doubt; see the notes after the results.", "values": {"mean_charges_e": {"Tl": 1.25, "Mg": 1.79, "S": 4.08, "O": -1.4}, "charges_of_unlike_sites_e": {"O1": -1.28, "O2": -1.44}, "mean_basin_volumes_Å3": {"Tl": 21.7, "Mg": 4.7, "S": 3.4, "O": 14.0}}, "structure": {"cell": {"a": 4.799, "c": 21.898}, "sites": [["Tl", "3a", 0, 0, 0], ["Mg", "3b", 0, 0, 0.5], ["S", "6c", 0, 0, 0.244], ["O", "6c", 0, 0, 0.313], ["O", "18f", 0.0311, 0.3854, 0.8906]], "relaxed_in": "r²SCAN", "starting_structure": "a calculated one from the Alexandria database"}, "ground_state": {"method": "r²SCAN", "program": "our DFT code", "energy_above_hull_meV_per_atom": 78, "magnetic_order": "antiferromagnetic"}, "notes_on_the_results": {"notes": ["The remaining notes are on the crystal's structure and ground state.", "In its magnetic order, a distortion strains the crystal by up to 0.9% and shifts atoms by up to 0.07 Å, which is averaged out in the structure that is given.", "In r²SCAN, a gap as narrow as this crystal's is often half the real one, or less.", "By the formula's charges, its Tl has a partly filled s shell, so in the real crystal those ions may split into two valences, and have no moments. In our tests the lowest forms of BaBiO₃, SrBiO₃ and BiO₂ had two Bi sites and no moments."]}, "run_times": {"this_property": ["Our DFT code, r²SCAN single point with Bader charges (24 atoms, 350 k-points, spin-polarised): 2.6 min on 16 vCPUs (Intel Xeon)."]}}